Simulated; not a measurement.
{"series": "dissociative adsorption, as the site's atoms change (reaction: SiH₃Cl(g) → SiH₂Cl* + H*; crystal: Si; face: (001)-2×1; cover of the other sites: none; site: neighbouring atoms of two dimers in one row)", "what_changes": "the site's atoms", "about": "These values are gathered from the members' own records, and the series may have further members that aren't given here. A pair of members is compared in the methods that have both. The methods disagree on it if two put it in opposite orders, each by more than any stated margin, and it's otherwise too close to tell if one is within that margin. Signs are counted likewise. A percentage is null where the mean size is within the margin. Agreement between methods doesn't show that they're right.", "quantities": [{"quantity": "the barrier from the lowest earlier minimum on the surface to the saddle, in eV", "methods_and_checks": ["Plane-wave PAW DFT on slabs in the DFT code, with no zero-point terms. A learned potential proposed the structures, r²SCAN+rVV10 converged them, and any other method is a single point on those. This sort of step missed our check against measurements. Against 3 measured activation energies of hydrides' and HCl's sticking on Si(001) and Ge(001), with zero-point terms added and the lowest of our mechanisms for each, r²SCAN+rVV10 was off by 0.33 eV on average (98% of their mean size), and too low in each. On the same structures the error was 0.26 eV (77%) in HSE06-D3(BJ), 0.21 eV (62%) in rev-vdW-DF2, 0.19 eV (57%) in RPBE. An apparent activation energy of sticking is only a rough measure of the saddle's energy from the gas. RPBE has no dispersion term, so can put a state that dispersion binds, as it does a large adsorbed molecule, far too high. The methods' agreement is therefore also counted without it."], "members": [{"member": "at neighbouring atoms of two dimers in one row (bare Ge and bare Ge)", "note": "Its own record lists a doubt.", "r²SCAN+rVV10": 0.54, "HSE06-D3(BJ)": 0.69, "rev-vdW-DF2": 0.61, "RPBE": 0.43}, {"member": "at neighbouring atoms of two dimers in one row (bare Si and bare Ge)", "note": "Its own record lists a doubt.", "r²SCAN+rVV10": 0.45, "HSE06-D3(BJ)": 0.56, "rev-vdW-DF2": 0.5, "RPBE": 0.37}, {"member": "at neighbouring atoms of two dimers in one row (bare Si and bare Si)", "note": "Its own record lists a doubt.", "r²SCAN+rVV10": 0.36, "HSE06-D3(BJ)": 0.39, "rev-vdW-DF2": 0.31, "RPBE": 0.46}], "agreement": {"margin": 0.03, "all methods but RPBE": {"on_each_member's_sign": {"agree": 3, "disagree": 0}, "on_each_pair's_order": {"agree": 3, "disagree": 0}}, "all methods": {"on_each_member's_sign": {"agree": 3, "disagree": 0}, "on_each_pair's_order": {"agree": 1, "disagree": 1, "too_close_to_tell": 1}}, "HSE06-D3(BJ) against r²SCAN+rVV10": {"on_each_member's_sign": {"agree": 3, "disagree": 0}, "on_each_pair's_order": {"agree": 3, "disagree": 0}, "mean_difference": 0.0967, "mean_absolute_difference_as_percent_of_the_mean_size": 21.5, "mean_absolute_difference_in_changes_between_members_as_percent_of_their_mean_size": 66.7}, "rev-vdW-DF2 against r²SCAN+rVV10": {"on_each_member's_sign": {"agree": 3, "disagree": 0}, "on_each_pair's_order": {"agree": 3, "disagree": 0}, "mean_difference": 0.0233, "mean_absolute_difference_as_percent_of_the_mean_size": 12.6, "mean_absolute_difference_in_changes_between_members_as_percent_of_their_mean_size": 66.7}, "RPBE against r²SCAN+rVV10": {"on_each_member's_sign": {"agree": 3, "disagree": 0}, "on_each_pair's_order": {"agree": 1, "disagree": 1, "too_close_to_tell": 1}, "mean_difference": -0.03, "mean_absolute_difference_as_percent_of_the_mean_size": 21.5, "mean_absolute_difference_in_changes_between_members_as_percent_of_their_mean_size": 116.7}}}, {"quantity": "the largest rise on the whole way from the reactants to the products, any desorption included, in eV", "methods_and_checks": ["Plane-wave PAW DFT on slabs in the DFT code, with no zero-point terms. A learned potential proposed the structures, r²SCAN+rVV10 converged them, and any other method is a single point on those. This sort of step missed our check against measurements. Against 3 measured activation energies of hydrides' and HCl's sticking on Si(001) and Ge(001), with zero-point terms added and the lowest of our mechanisms for each, r²SCAN+rVV10 was off by 0.33 eV on average (98% of their mean size), and too low in each. On the same structures the error was 0.26 eV (77%) in HSE06-D3(BJ), 0.21 eV (62%) in rev-vdW-DF2, 0.19 eV (57%) in RPBE. An apparent activation energy of sticking is only a rough measure of the saddle's energy from the gas. RPBE has no dispersion term, so can put a state that dispersion binds, as it does a large adsorbed molecule, far too high. The methods' agreement is therefore also counted without it."], "members": [{"member": "at neighbouring atoms of two dimers in one row (bare Ge and bare Ge)", "note": "Its own record lists a doubt.", "r²SCAN+rVV10": 0.54, "HSE06-D3(BJ)": 0.69, "rev-vdW-DF2": 0.61, "RPBE": 0.63}, {"member": "at neighbouring atoms of two dimers in one row (bare Si and bare Ge)", "note": "Its own record lists a doubt.", "r²SCAN+rVV10": 0.45, "HSE06-D3(BJ)": 0.56, "rev-vdW-DF2": 0.5, "RPBE": 0.52}, {"member": "at neighbouring atoms of two dimers in one row (bare Si and bare Si)", "note": "Its own record lists a doubt.", "r²SCAN+rVV10": 0.36, "HSE06-D3(BJ)": 0.39, "rev-vdW-DF2": 0.31, "RPBE": 0.46}], "agreement": {"margin": 0.03, "all methods but RPBE": {"on_each_member's_sign": {"agree": 3, "disagree": 0}, "on_each_pair's_order": {"agree": 3, "disagree": 0}}, "all methods": {"on_each_member's_sign": {"agree": 3, "disagree": 0}, "on_each_pair's_order": {"agree": 3, "disagree": 0}}, "HSE06-D3(BJ) against r²SCAN+rVV10": {"on_each_member's_sign": {"agree": 3, "disagree": 0}, "on_each_pair's_order": {"agree": 3, "disagree": 0}, "mean_difference": 0.0967, "mean_absolute_difference_as_percent_of_the_mean_size": 21.5, "mean_absolute_difference_in_changes_between_members_as_percent_of_their_mean_size": 66.7}, "rev-vdW-DF2 against r²SCAN+rVV10": {"on_each_member's_sign": {"agree": 3, "disagree": 0}, "on_each_pair's_order": {"agree": 3, "disagree": 0}, "mean_difference": 0.0233, "mean_absolute_difference_as_percent_of_the_mean_size": 12.6, "mean_absolute_difference_in_changes_between_members_as_percent_of_their_mean_size": 66.7}, "RPBE against r²SCAN+rVV10": {"on_each_member's_sign": {"agree": 3, "disagree": 0}, "on_each_pair's_order": {"agree": 3, "disagree": 0}, "mean_difference": 0.0867, "mean_absolute_difference_as_percent_of_the_mean_size": 19.3, "mean_absolute_difference_in_changes_between_members_as_percent_of_their_mean_size": 16.7}}}, {"quantity": "the saddle's energy from the gas, in eV", "methods_and_checks": ["Plane-wave PAW DFT on slabs in the DFT code, with no zero-point terms. A learned potential proposed the structures, r²SCAN+rVV10 converged them, and any other method is a single point on those. This sort of step missed our check against measurements. Against 3 measured activation energies of hydrides' and HCl's sticking on Si(001) and Ge(001), with zero-point terms added and the lowest of our mechanisms for each, r²SCAN+rVV10 was off by 0.33 eV on average (98% of their mean size), and too low in each. On the same structures the error was 0.26 eV (77%) in HSE06-D3(BJ), 0.21 eV (62%) in rev-vdW-DF2, 0.19 eV (57%) in RPBE. An apparent activation energy of sticking is only a rough measure of the saddle's energy from the gas. RPBE has no dispersion term, so can put a state that dispersion binds, as it does a large adsorbed molecule, far too high. The methods' agreement is therefore also counted without it."], "members": [{"member": "at neighbouring atoms of two dimers in one row (bare Ge and bare Ge)", "note": "Its own record lists a doubt.", "r²SCAN+rVV10": 0.07, "HSE06-D3(BJ)": 0.03, "rev-vdW-DF2": 0.14, "RPBE": 0.63}, {"member": "at neighbouring atoms of two dimers in one row (bare Si and bare Ge)", "note": "Its own record lists a doubt.", "r²SCAN+rVV10": -0.03, "HSE06-D3(BJ)": -0.05, "rev-vdW-DF2": 0.03, "RPBE": 0.52}, {"member": "at neighbouring atoms of two dimers in one row (bare Si and bare Si)", "note": "Its own record lists a doubt.", "r²SCAN+rVV10": -0.12, "HSE06-D3(BJ)": -0.21, "rev-vdW-DF2": -0.11, "RPBE": 0.45}], "agreement": {"margin": 0.03, "all methods but RPBE": {"on_each_member's_sign": {"agree": 1, "disagree": 0, "too_close_to_tell": 2}, "on_each_pair's_order": {"agree": 3, "disagree": 0}}, "all methods": {"on_each_member's_sign": {"agree": 0, "disagree": 2, "too_close_to_tell": 1}, "on_each_pair's_order": {"agree": 3, "disagree": 0}}, "HSE06-D3(BJ) against r²SCAN+rVV10": {"on_each_member's_sign": {"agree": 1, "disagree": 0, "too_close_to_tell": 2}, "on_each_pair's_order": {"agree": 3, "disagree": 0}, "mean_difference": -0.05, "mean_absolute_difference_as_percent_of_the_mean_size": 68.2, "mean_absolute_difference_in_changes_between_members_as_percent_of_their_mean_size": 36.8}, "rev-vdW-DF2 against r²SCAN+rVV10": {"on_each_member's_sign": {"agree": 2, "disagree": 0, "too_close_to_tell": 1}, "on_each_pair's_order": {"agree": 3, "disagree": 0}, "mean_difference": 0.0467, "mean_absolute_difference_as_percent_of_the_mean_size": 63.6, "mean_absolute_difference_in_changes_between_members_as_percent_of_their_mean_size": 31.6}, "RPBE against r²SCAN+rVV10": {"on_each_member's_sign": {"agree": 1, "disagree": 1, "too_close_to_tell": 1}, "on_each_pair's_order": {"agree": 3, "disagree": 0}, "mean_difference": 0.56, "mean_absolute_difference_as_percent_of_the_mean_size": 763.6, "mean_absolute_difference_in_changes_between_members_as_percent_of_their_mean_size": 10.5}}}, {"quantity": "the adsorption energy, in eV", "methods_and_checks": ["Plane-wave PAW DFT on slabs in the DFT code, with no zero-point terms. A learned potential proposed the structures, r²SCAN+rVV10 converged them, and any other method is a single point on those. This sort of step missed our check against measurements. Against 3 measured activation energies of hydrides' and HCl's sticking on Si(001) and Ge(001), with zero-point terms added and the lowest of our mechanisms for each, r²SCAN+rVV10 was off by 0.33 eV on average (98% of their mean size), and too low in each. On the same structures the error was 0.26 eV (77%) in HSE06-D3(BJ), 0.21 eV (62%) in rev-vdW-DF2, 0.19 eV (57%) in RPBE. An apparent activation energy of sticking is only a rough measure of the saddle's energy from the gas. RPBE has no dispersion term, so can put a state that dispersion binds, as it does a large adsorbed molecule, far too high. The methods' agreement is therefore also counted without it."], "members": [{"member": "at neighbouring atoms of two dimers in one row (bare Ge and bare Ge)", "note": "Its own record lists a doubt.", "r²SCAN+rVV10": -0.47, "HSE06-D3(BJ)": -0.66, "rev-vdW-DF2": -0.47, "RPBE": 0.2}, {"member": "at neighbouring atoms of two dimers in one row (bare Si and bare Ge)", "note": "Its own record lists a doubt.", "r²SCAN+rVV10": -0.48, "HSE06-D3(BJ)": -0.61, "rev-vdW-DF2": -0.46, "RPBE": 0.15}, {"member": "at neighbouring atoms of two dimers in one row (bare Si and bare Si)", "note": "Its own record lists a doubt.", "r²SCAN+rVV10": -0.48, "HSE06-D3(BJ)": -0.6, "rev-vdW-DF2": -0.42, "RPBE": -0.02}], "agreement": {"margin": 0.03, "all methods but RPBE": {"on_each_member's_sign": {"agree": 3, "disagree": 0}, "on_each_pair's_order": {"agree": 0, "disagree": 0, "too_close_to_tell": 3}}, "all methods": {"on_each_member's_sign": {"agree": 0, "disagree": 2, "too_close_to_tell": 1}, "on_each_pair's_order": {"agree": 0, "disagree": 3}}, "HSE06-D3(BJ) against r²SCAN+rVV10": {"on_each_member's_sign": {"agree": 3, "disagree": 0}, "on_each_pair's_order": {"agree": 0, "disagree": 0, "too_close_to_tell": 3}, "mean_difference": -0.147, "mean_absolute_difference_as_percent_of_the_mean_size": 30.8, "mean_absolute_difference_in_changes_between_members_as_percent_of_their_mean_size": null}, "rev-vdW-DF2 against r²SCAN+rVV10": {"on_each_member's_sign": {"agree": 3, "disagree": 0}, "on_each_pair's_order": {"agree": 0, "disagree": 0, "too_close_to_tell": 3}, "mean_difference": 0.0267, "mean_absolute_difference_as_percent_of_the_mean_size": 5.6, "mean_absolute_difference_in_changes_between_members_as_percent_of_their_mean_size": null}, "RPBE against r²SCAN+rVV10": {"on_each_member's_sign": {"agree": 0, "disagree": 2, "too_close_to_tell": 1}, "on_each_pair's_order": {"agree": 0, "disagree": 0, "too_close_to_tell": 3}, "mean_difference": 0.587, "mean_absolute_difference_as_percent_of_the_mean_size": 123.1, "mean_absolute_difference_in_changes_between_members_as_percent_of_their_mean_size": null}}}, {"quantity": "the reaction energy, in eV", "methods_and_checks": ["Plane-wave PAW DFT on slabs in the DFT code, with no zero-point terms. A learned potential proposed the structures, r²SCAN+rVV10 converged them, and any other method is a single point on those. This sort of step missed our check against measurements. Against 3 measured activation energies of hydrides' and HCl's sticking on Si(001) and Ge(001), with zero-point terms added and the lowest of our mechanisms for each, r²SCAN+rVV10 was off by 0.33 eV on average (98% of their mean size), and too low in each. On the same structures the error was 0.26 eV (77%) in HSE06-D3(BJ), 0.21 eV (62%) in rev-vdW-DF2, 0.19 eV (57%) in RPBE. An apparent activation energy of sticking is only a rough measure of the saddle's energy from the gas. RPBE has no dispersion term, so can put a state that dispersion binds, as it does a large adsorbed molecule, far too high. The methods' agreement is therefore also counted without it."], "members": [{"member": "at neighbouring atoms of two dimers in one row (bare Ge and bare Ge)", "note": "Its own record lists a doubt.", "r²SCAN+rVV10": -1.65, "HSE06-D3(BJ)": -1.71, "rev-vdW-DF2": -1.16, "RPBE": -0.6}, {"member": "at neighbouring atoms of two dimers in one row (bare Si and bare Ge)", "note": "Its own record lists a doubt.", "r²SCAN+rVV10": -1.95, "HSE06-D3(BJ)": -2.0, "rev-vdW-DF2": -1.49, "RPBE": -0.93}, {"member": "at neighbouring atoms of two dimers in one row (bare Si and bare Si)", "note": "Its own record lists a doubt.", "r²SCAN+rVV10": -2.28, "HSE06-D3(BJ)": -2.32, "rev-vdW-DF2": -1.87, "RPBE": -1.34}], "agreement": {"margin": 0.03, "all methods but RPBE": {"on_each_member's_sign": {"agree": 3, "disagree": 0}, "on_each_pair's_order": {"agree": 3, "disagree": 0}}, "all methods": {"on_each_member's_sign": {"agree": 3, "disagree": 0}, "on_each_pair's_order": {"agree": 3, "disagree": 0}}, "HSE06-D3(BJ) against r²SCAN+rVV10": {"on_each_member's_sign": {"agree": 3, "disagree": 0}, "on_each_pair's_order": {"agree": 3, "disagree": 0}, "mean_difference": -0.05, "mean_absolute_difference_as_percent_of_the_mean_size": 2.6, "mean_absolute_difference_in_changes_between_members_as_percent_of_their_mean_size": 3.2}, "rev-vdW-DF2 against r²SCAN+rVV10": {"on_each_member's_sign": {"agree": 3, "disagree": 0}, "on_each_pair's_order": {"agree": 3, "disagree": 0}, "mean_difference": 0.453, "mean_absolute_difference_as_percent_of_the_mean_size": 23.1, "mean_absolute_difference_in_changes_between_members_as_percent_of_their_mean_size": 12.7}, "RPBE against r²SCAN+rVV10": {"on_each_member's_sign": {"agree": 3, "disagree": 0}, "on_each_pair's_order": {"agree": 3, "disagree": 0}, "mean_difference": 1.0, "mean_absolute_difference_as_percent_of_the_mean_size": 51.2, "mean_absolute_difference_in_changes_between_members_as_percent_of_their_mean_size": 17.5}}}]}